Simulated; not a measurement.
{"formula": "V2MoMnB4", "space_group": "Pmm2", "property": "plasma frequency and Fermi velocity", "method": {"name": "r²SCAN", "program": "The DFT code and BoltzTraP2 26.3.1", "known_error": "In our tests on 28 metals, its plasma frequencies missed the measured ones by 13% in the median and were mostly too high, most of all in the magnets Fe and FeSn, at 1.7 and 2.6 times the measured."}, "notes": ["BoltzTraP2 interpolated the bands from 1680 irreducible k-points. The sums over the Fermi surface are at 300 K, without spin–orbit coupling. The plasma frequency is Drude's, unscreened. All electrons are taken to have one mean free path λ, which isn't calculated. Correlations that make electrons heavier are left out.", "These are the figures of the magnetic order that is given, and can change much with that order.", "The remaining notes are on the crystal's structure and ground state.", "r²SCAN can give a metal moments that are too large, or that the real one lacks, and can choose the wrong order."], "values": {"plasma_frequency_eV": 2.66, "rms_fermi_velocity_1e5_m_per_s": 2.79, "resistivity_times_mean_free_path_1e-16_ohm_m2": 20.9, "lowest_plasma_frequency_eV": 1.83, "highest_plasma_frequency_eV": 3.26, "resistivity_times_mean_free_path_along_best_axis_1e-16_ohm_m2": 13.8, "resistivity_times_mean_free_path_along_worst_axis_1e-16_ohm_m2": 43.1}, "structure": {"cell": {"a": 2.989, "b": 3.071, "c": 8.058}, "sites": [["V", "1a", 0, 0, 0], ["V", "1b", 0, 0.5, 0.4888], ["Mo", "1c", 0.5, 0, 0.7009], ["Mn", "1d", 0.5, 0.5, 0.2069], ["B", "1a", 0, 0, 0.2817], ["B", "1b", 0, 0.5, 0.7965], ["B", "1c", 0.5, 0, 0.4056], ["B", "1d", 0.5, 0.5, 0.9232]], "relaxed_in": "r²SCAN", "starting_structure": "a calculated one, made by putting other elements into a structure from the Materials Project or the Crystallography Open Database and relaxing it with the learned potential PET-OMat"}, "ground_state": {"method": "r²SCAN", "program": "dft", "energy_above_hull_meV_per_atom": 22, "magnetic_order": "antiferromagnetic"}, "notes_on_the_results": {"notes": ["The plasma frequency is 3.26 eV along a, 2.69 along b and 1.83 along c, with a root mean square of 2.66. On their own k-mesh, these sums have 0.32 states per eV and atom at the Fermi level.", "The resistivity times λ is 13.8 × 10⁻¹⁶ Ω m² along a, 20.9 along b and 43.1 along c, with a harmonic mean of 20.9."]}, "run_times": {"this_property": ["r²SCAN single point with band energies, 9 runs (16 atoms, 576 k-points, spin-polarised): from 26 s (bands at 108 k-points) to 69 s (bands at 638 k-points) on 16 vCPUs (AMD EPYC), summing to 7.6 min.", "BoltzTraP2, band interpolation and Boltzmann transport, 4 runs (16 atoms, 18 bands): from 5 s (108 irreducible k-points) to 25 s (1,680 irreducible k-points) on 4 vCPUs (AMD EPYC), summing to 44 s.", "Together these used 2.1 vCPU-hours."]}}